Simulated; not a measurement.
{"formula": "MgV2O2(PO4)2", "space_group": "P1", "property": "electric field gradients and quadrupole couplings", "method": {"name": "r²SCAN+U (U = 1 eV on V)", "program": "dft", "known_error": "In our tests on 74 crystals, none a known magnet or with a U, 83 quadrupole couplings lay typically 10% from the measured ones, but small ones can be far off, and in four salts with nearly degenerate d orbitals Fe's Mössbauer splittings were mostly 1.6 to 3 times too large."}, "notes": ["The gradients are for atoms at rest. Vzz is the tensor's principal value of largest size. A coupling is the size of eQVzz/h, for the isotope's tabulated quadrupole moment Q (Stone, IAEA, INDC(NDS)-0833, 2021). A site's number counts its element's sites in the structure's order.", "The gradients are those of the magnetic state, whose order, uneven filling of the orbitals or slight distortion can give a site a gradient or an asymmetry that the structure's symmetry forbids. Where it makes a site's atoms differ, the largest is given. An NQR line leaves out the hyperfine field of that order, which would split it.", "The remaining notes are on the crystal's structure and ground state.", "r²SCAN+U can choose the wrong magnetic order, or give one to a crystal that really has none.", "A U can give moments to a compound with one d electron that really has none, as it does the metal SrVO₃, and VO₂, whose ions really pair."], "caution": "Some of these results are doubtful; see the notes after them.", "structure": {"cell": {"a": 5.191, "b": 5.318, "c": 6.967, "alpha": 107.39, "beta": 107.39, "gamma": 97.47}, "sites": [["Mg", "1a", 0, 0, 0], ["V", "1a", 0.7465, 0.3701, 0.7959], ["V", "1a", 0.7431, 0.4009, 0.308], ["P", "1a", 0.08, 0.0162, 0.5346], ["P", "1a", 0.4232, 0.7467, 0.0335], ["O", "1a", 0.0549, 0.7128, 0.4342], ["O", "1a", 0.1155, 0.6382, 0.8826], ["O", "1a", 0.3809, 0.1558, 0.6813], ["O", "1a", 0.4276, 0.0519, 0.1293], ["O", "1a", 0.4903, 0.6052, 0.1947], ["O", "1a", 0.6312, 0.7173, 0.9126], ["O", "1a", 0.6759, 0.4284, 0.5303], ["O", "1a", 0.8449, 0.3234, 0.0402], ["O", "1a", 0.906, 0.0606, 0.6851], ["O", "1a", 0.985, 0.1319, 0.353]], "relaxed_in": "r²SCAN+U (U = 1 eV on V)", "starting_structure": "a calculated one from the Materials Project"}, "values": {"sites": {"Mg": {"Vzz_1e21_V_per_m2": 2.15, "asymmetry": 0.93, "isotope": "25Mg", "quadrupole_coupling_size_MHz": 10.4, "highest_NQR_line_MHz": 2.77}, "V1": {"Vzz_1e21_V_per_m2": -4.23, "asymmetry": 0.12, "Vzz_axis": "at 44° to its shortest bond (to O)", "isotope": "51V", "quadrupole_coupling_size_MHz": 5.32, "highest_NQR_line_MHz": 1.14}, "V2": {"Vzz_1e21_V_per_m2": 1.46, "asymmetry": 0.97, "Vzz_axis": "at 35° to its shortest bond (to O)", "isotope": "51V", "quadrupole_coupling_size_MHz": 1.84, "highest_NQR_line_MHz": 0.354}, "P1": {"Vzz_1e21_V_per_m2": -1.58, "asymmetry": 0.94}, "P2": {"Vzz_1e21_V_per_m2": -1.78, "asymmetry": 0.81}, "O1": {"Vzz_1e21_V_per_m2": 9.58, "asymmetry": 0.2, "isotope": "17O", "quadrupole_coupling_size_MHz": 5.93, "highest_NQR_line_MHz": 1.76}, "O2": {"Vzz_1e21_V_per_m2": 9.94, "asymmetry": 0.14, "isotope": "17O", "quadrupole_coupling_size_MHz": 6.16, "highest_NQR_line_MHz": 1.84}, "O3": {"Vzz_1e21_V_per_m2": 10.6, "asymmetry": 0.17, "isotope": "17O", "quadrupole_coupling_size_MHz": 6.58, "highest_NQR_line_MHz": 1.96}, "O4": {"Vzz_1e21_V_per_m2": 9.21, "asymmetry": 0.46, "isotope": "17O", "quadrupole_coupling_size_MHz": 5.7, "highest_NQR_line_MHz": 1.65}, "O5": {"Vzz_1e21_V_per_m2": 9.83, "asymmetry": 0.15, "isotope": "17O", "quadrupole_coupling_size_MHz": 6.08, "highest_NQR_line_MHz": 1.82}, "O6": {"Vzz_1e21_V_per_m2": 8.98, "asymmetry": 0.54, "isotope": "17O", "quadrupole_coupling_size_MHz": 5.56, "highest_NQR_line_MHz": 1.59}, "O7": {"Vzz_1e21_V_per_m2": -1.15, "asymmetry": 0.6, "isotope": "17O", "quadrupole_coupling_size_MHz": 0.712, "highest_NQR_line_MHz": 0.201}, "O8": {"Vzz_1e21_V_per_m2": 2.0, "asymmetry": 0.65, "isotope": "17O", "quadrupole_coupling_size_MHz": 1.24, "highest_NQR_line_MHz": 0.347}, "O9": {"Vzz_1e21_V_per_m2": 9.78, "asymmetry": 0.56, "isotope": "17O", "quadrupole_coupling_size_MHz": 6.05, "highest_NQR_line_MHz": 1.72}, "O10": {"Vzz_1e21_V_per_m2": 9.79, "asymmetry": 0.57, "isotope": "17O", "quadrupole_coupling_size_MHz": 6.06, "highest_NQR_line_MHz": 1.72}}}, "ground_state": {"method": "r²SCAN+U", "program": "dft", "energy_above_hull_meV_per_atom": 33, "magnetic_order": "ferromagnetic", "kind_of_order_is_decided_in_this_method": false}, "notes_on_the_results": {"notes": ["By Löwdin's projections, V1's d orbitals hold 3.11 electrons, and dxy + dx²−y² − (dxz + dyz)/2 − dz² is −0.10, with z along the axis of Vzz; V2's d orbitals hold 3.12 electrons, and dxy + dx²−y² − (dxz + dyz)/2 − dz² is +0.27, with z along the axis of Vzz. These counts move charge from anions to cations, so they compare only between sites with like neighbours, and to about 0.03 electron. A positive imbalance makes Vzz more positive, but uneven p orbitals, which aren't counted, often outweigh it.", "Where the asymmetry is near 1, Vzz's sign and axis say little.", "The remaining notes are on the crystal's structure and ground state.", "The crystal lies 33 meV per atom above another structure of this formula, one built by analogy with a form of NiV₂P₂O₁₀, in space group P2_1/c.", "The magnetic order is undecided, since the lowest states are too close to rank with confidence.", "The gap depends on the order: in r²SCAN+U and on the same k-points, another state, with opposed spins and no net moment, has a gap that is 0.18 eV wider.", "The electrons with a U may settle in several states, and this is the lowest that a search found in this cell."]}, "run_times": {"this_property": ["r²SCAN+U single point with electric field gradients (15 atoms, 288 k-points, spin-polarised): 57 s on 16 vCPUs (AMD EPYC).", "r²SCAN+U single point (15 atoms, 288 k-points, spin-polarised): 71 s on 16 vCPUs (AMD EPYC).", "Together these used 34 vCPU-minutes."]}}